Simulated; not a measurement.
{"property": "formation energy and charge levels of a defect in a 2D semiconductor or insulator", "host": "monolayer WS₂ (2H) under 2% biaxial compression", "formula": "WS2", "defect": "Ge on a site of S", "symbol": "Ge_S", "series": ["Atoms on a site of S, in monolayer WS₂ under 2% biaxial compression, with what is put in changing", "Ge_S in monolayer WS₂, with the biaxial strain changing"], "method": "Plane-wave PAW DFT in our DFT code, on a free-standing monolayer that repeats only in its plane, with no symmetry and no vibrations. r²SCAN+rVV10 made 66 rough relaxations in a cell of 48 sites at one k-point, from different sites, remade bonds, random moves and net spins, and from the lowest neutral shapes among 120 relaxations in a learned potential. The search had no starts from the learned potential PET-MAD. In 3,051 other cases its starts gave a neutral form over 0.1 eV (4% of a typical gap) below the other first starts' in 1.0%, and such a form of another defect in 2.4%. That test covered only neutral states. r²SCAN+rVV10 relaxed the lowest few at each charge in the main cell of 108 sites at Γ, and HSE06, which has no dispersion here, relaxed the lowest few of those, and each charge's shape at the next. r²SCAN+rVV10 also tried HSE06's lowest. rev-vdW-DF2 relaxed only r²SCAN+rVV10's lowest, or failing that HSE06's. Each of these three functionals has its own lattice, which is strained and held. Forces were brought under 0.025 eV/Å. The charges from −2 to +2 were tried. The screened hybrid is a single point on HSE06's structure. It is r²SCAN with a share of exact exchange that follows the sheet's calculated screening, from 7% at short range to 100% at long range. Spin–orbit coupling is only in the values that name it, which are single points with any moment along the normal. Each listed charge's lowest state in the main cell was tested by our DFT code's search for lower electronic states. A charged cell is corrected to a lone defect by our own form of the dielectric-slab correction (after Komsa and others, Phys. Rev. X 4, 031044), with r²SCAN+rVV10's static polarisabilities and the far atoms' potentials.", "lab_check_and_known_error": "This kind missed its lab check for levels, sites and ionisation energies, and passed it for the type of doping. The levels were measured by tunnelling in Mo and W dichalcogenides on substrates, while these sheets are free, and are themselves uncertain by 0.1 to 0.35 eV. With spin–orbit shifts added, HSE06's one-electron levels missed 21 measured depths by 0.30 eV on average (14% of the gap, against a mark of 10%), mostly by being shallower, and ordered 87% of clearly different pairs rightly. Its charge transition levels missed 12 by 0.29 eV (15%), the screened hybrid's by 0.27 (14%), and both ordered only 55% rightly. HSE06 had the measured type of doping in 24 of 26 cases, and the site, shape or spin in 10 of 14, some of them measured on thicker crystals, and two hosts' ionisation energies missed by 3% on average. Before doubtful measurements were set aside those were 25 of 29, 10 of 15 and, for three hosts, 6%. No formation energy was checked against a measurement. In r²SCAN+rVV10, and mostly in Mo and W dichalcogenides, a cell about twice as large moved formation energies and levels by 0.02 eV on average (under 1% of the mean energy or gap), though a shallow carrier's can move by 0.2. In that functional VASP repeated 49 formation energies to 0.02 eV on average (0.7% of their mean size), and 99 levels to under 0.01 eV (0.3% of the gap). In 59 cases from across this kind, a search with three times the starts found an HSE06 state that was over 0.1 eV lower (4% of a typical gap) at 10 of 195 charges, by up to 0.85 eV, though at none in a Mo or W dichalcogenide.", "definitions": "A defect counts as named while its guests stay near their sites and no other atom leaves its own by most of a bond. Other defects of the same atoms, such as swaps, weren't searched in full. Charge transition levels are thermodynamic, between the lowest shapes and spins found at each charge, and include the weakly screened energy of charging a sheet in vacuum. Of the band gaps, only the screened hybrid's and G₀W₀'s have that energy too, so a level just beyond another method's edge (a negative depth) can be inside a free sheet's gap. The screened hybrid's depths can be a few tenths of an eV too large, as its gap is mostly wider than G₀W₀'s and lacks spin–orbit coupling. A substrate or a dielectric would narrow the gap, and make donors and acceptors shallower. A carrier spreads over the cell if its mean weight on the outer half of the atoms is over 60% of that on all. A charge that is only such a carrier isn't counted, and a method that doesn't hold a charge has no value for its levels. A defect that is positive at mid-gap acts as a donor, and one that is negative as an acceptor, while a neutral one may still be a deep trap. There two charges are given where a level lies within 0.1 eV, and a neutral defect's spread carrier counts as given up. The screening length is 2π times the in-plane polarisability. One-electron levels are Kohn–Sham eigenvalues above that method's valence band, aligned by the far atoms with no charge correction. They're among the ten bands on either side of the last filled one, less those that spread over the cell. Without spin or spin–orbit coupling each holds two electrons. HSE06's solid reservoirs have r²SCAN+rVV10's cells, which are scaled to its own minimum unless they hold layers, chains or molecules. In a limit that is rich in one of the host's elements, the monolayer sets the other's, and no further compound is considered. A method in which the monolayer is unstable against its elements has no such limits. Heights count from the bent sheet, and nearest atoms are in Å from the defect's middle, with z along the normal. Moments are Hirshfeld's. A small v is a vacancy.", "notes": ["In HSE06 the level to the charge +2 lies well inside the valence band, and isn't listed.", "In HSE06 the charge -2 is stable over less than 0.15 eV, which is within the method's error."], "host_values": {"lattice_constants_Å": {"HSE06": [3.096], "r²SCAN+rVV10": [3.107], "rev-vdW-DF2": [3.11]}, "bonds_in_HSE06_Å": {"W–S": [2.39]}, "band_gap_eV": {"HSE06": 2.55, "screened hybrid": 3.12, "r²SCAN+rVV10": 2.11, "rev-vdW-DF2": 1.87, "r²SCAN+rVV10 with spin–orbit coupling": 1.76}, "valence_band_from_the_vacuum_eV": {"HSE06": -6.03, "screened hybrid": -6.36, "r²SCAN+rVV10": -5.87, "rev-vdW-DF2": -5.84, "r²SCAN+rVV10 with spin–orbit coupling": -5.65}, "static_screening_length_in_r²SCAN+rVV10_Å": 36.9, "formation_energy_eV_per_formula_unit": {"HSE06": -2.7, "r²SCAN+rVV10": -2.5, "rev-vdW-DF2": -2.45}}, "formation_energy_when_neutral_eV": {"from diamond-structure Ge and α-S": {"HSE06": 3.62, "r²SCAN+rVV10": 3.65, "rev-vdW-DF2": 3.35}, "on the two limits": "They are lower bounds, since a guest's own compounds with the host's elements may form first, which can raise them by several eV.", "W-rich, with Ge from diamond-structure Ge": {"HSE06": 2.27, "r²SCAN+rVV10": 2.39, "rev-vdW-DF2": 2.12}, "S-rich, with Ge from diamond-structure Ge": {"HSE06": 3.62, "r²SCAN+rVV10": 3.65, "rev-vdW-DF2": 3.35}}, "charge_with_the_Fermi_level_at_mid_gap": {"HSE06": "0", "screened hybrid": "0", "r²SCAN+rVV10": "0", "rev-vdW-DF2": "0"}, "charges_stable_within_the_gap": {"HSE06": [1, 0, -1, -2], "screened hybrid": [1, 0, -1, -2]}, "charge_transition_levels": [{"transition": "(+1/0)", "from_the_vacuum_eV": {"HSE06": -5.84, "screened hybrid": -5.9, "r²SCAN+rVV10": -5.88, "rev-vdW-DF2": -5.82, "r²SCAN+rVV10 with spin–orbit coupling": -5.85}, "above_the_valence_band_eV": {"HSE06": 0.19, "screened hybrid": 0.46, "r²SCAN+rVV10": -0.02, "rev-vdW-DF2": 0.02, "r²SCAN+rVV10 with spin–orbit coupling": -0.2}, "below_the_conduction_band_eV": {"HSE06": 2.36, "screened hybrid": 2.66, "r²SCAN+rVV10": 2.12, "rev-vdW-DF2": 1.85, "r²SCAN+rVV10 with spin–orbit coupling": 1.96}}, {"transition": "(0/-1)", "from_the_vacuum_eV": {"HSE06": -4.6, "screened hybrid": -4.63, "r²SCAN+rVV10": -4.66, "rev-vdW-DF2": -4.71, "r²SCAN+rVV10 with spin–orbit coupling": -4.64}, "above_the_valence_band_eV": {"HSE06": 1.43, "screened hybrid": 1.72, "r²SCAN+rVV10": 1.21, "rev-vdW-DF2": 1.13, "r²SCAN+rVV10 with spin–orbit coupling": 1.01}, "below_the_conduction_band_eV": {"HSE06": 1.12, "screened hybrid": 1.4, "r²SCAN+rVV10": 0.9, "rev-vdW-DF2": 0.74, "r²SCAN+rVV10 with spin–orbit coupling": 0.75}}, {"transition": "(-1/-2)", "from_the_vacuum_eV": {"HSE06": -3.54, "screened hybrid": -3.57, "r²SCAN+rVV10": -3.59, "rev-vdW-DF2": -3.65, "r²SCAN+rVV10 with spin–orbit coupling": -3.59}, "above_the_valence_band_eV": {"HSE06": 2.49, "screened hybrid": 2.79, "r²SCAN+rVV10": 2.27, "rev-vdW-DF2": 2.19, "r²SCAN+rVV10 with spin–orbit coupling": 2.06}, "below_the_conduction_band_eV": {"HSE06": 0.06, "screened hybrid": 0.33, "r²SCAN+rVV10": -0.17, "rev-vdW-DF2": -0.32, "r²SCAN+rVV10 with spin–orbit coupling": -0.3}}], "agreement_of_the_methods": "HSE06, r²SCAN+rVV10 and rev-vdW-DF2 agree on the sign of the formation energy from the elements, and span 0.30 eV, or 8% of the largest. HSE06, screened hybrid, r²SCAN+rVV10 and rev-vdW-DF2 agree on its charge at mid-gap. From the vacuum, the 4 functionals' (+1/0) levels span 0.08 eV, or 3% of HSE06's gap. From the vacuum, the 4 functionals' (0/-1) levels span 0.11 eV, or 4% of HSE06's gap. From the vacuum, the 4 functionals' (-1/-2) levels span 0.11 eV, or 4% of HSE06's gap.", "states": [{"charge": 1, "method": "HSE06", "net_spin_μB": 1, "structure": "One Ge lies 0.65 Å outwards and 0.16 Å sideways from a site of S, with 3 W at 2.84 (×2) and 2.94 Å.", "largest_moments_μB": ["W 0.27", "W 0.21", "Ge 0.20"], "Bader_charges_e": ["Ge +0.41"], "one_electron_levels_in_the_gap_eV": {"HSE06": ["0.11: up, filled, 54% on W, 31% on S, 15% on Ge", "0.90: up, empty, 48% on W, 30% on S, 21% on Ge", "2.37: up, empty, 47% on W, 46% on S, 7% on Ge", "0.99 (×2): down, empty, 50% on W, 30% on S, 20% on Ge", "2.39: down, empty, 47% on W, 46% on S, 7% on Ge"], "r²SCAN+rVV10 with spin–orbit coupling": ["0.33: empty", "0.39: empty", "0.42: empty"]}, "charge_correction_eV": 0.83, "nearest_atoms": ["Ge 0.00 0.00 2.15", "W 0.02 -1.85 -0.13", "W 1.54 0.68 -0.13", "W -1.54 0.70 -0.13", "S 1.51 2.43 1.52", "S -1.51 2.44 1.52", "S -1.50 -2.73 1.51", "S 1.53 -2.74 1.51", "S 3.06 -0.17 1.51", "S -3.05 -0.16 1.51", "S 0.00 -0.14 -1.74"]}, {"charge": 0, "method": "HSE06", "net_spin_μB": 2, "structure": "One Ge lies 0.54 Å outwards from a site of S, with 3 W at 2.78 Å.", "largest_moments_μB": ["Ge 0.40", "W 0.32", "W 0.32", "W 0.32"], "Bader_charges_e": ["Ge +0.24"], "one_electron_levels_in_the_gap_eV": {"HSE06": ["0.28 (×2): up, filled, 52% on W, 31% on S, 17% on Ge", "1.32 (×2): down, empty, 50% on W, 29% on S, 21% on Ge"], "r²SCAN+rVV10 with spin–orbit coupling": ["0.09: filled", "0.13: filled", "0.68: empty", "0.72: empty"]}, "nearest_atoms": ["Ge 0.00 0.00 2.07", "W 0.00 -1.76 -0.08", "W -1.52 0.88 -0.08", "W 1.52 0.88 -0.08", "S 3.04 0.00 1.54", "S 1.52 2.64 1.54", "S -3.04 0.00 1.54", "S -1.52 -2.63 1.54", "S -1.52 2.64 1.54", "S 1.52 -2.63 1.54", "S 0.00 0.00 -1.67"], "next_states_found": [{"higher_by_eV": {"HSE06": 0.1}, "net_spin_μB": 0, "structure": "One Ge lies 0.54 Å outwards from a site of S, with 3 W at 2.76, 2.78 and 2.80 Å. Its moments are opposed (a broken-symmetry state), so this isn't a true gap between multiplets."}]}, {"charge": -1, "method": "HSE06", "net_spin_μB": 1, "structure": "One Ge lies 0.43 Å outwards and 0.06 Å sideways from a site of S, with 3 W at 2.68 and 2.71 (×2) Å.", "largest_moments_μB": ["W 0.28", "W 0.23", "Ge 0.19"], "Bader_charges_e": ["Ge +0.11"], "one_electron_levels_in_the_gap_eV": {"HSE06": ["0.61: up, filled, 51% on W, 31% on S, 18% on Ge", "0.65: up, filled, 51% on W, 29% on S, 19% on Ge", "0.05: down, filled, 42% on W, 38% on Ge, 20% on S", "0.76: down, filled, 51% on W, 29% on S, 19% on Ge", "1.59: down, empty, 51% on W, 29% on S, 20% on Ge"], "r²SCAN+rVV10 with spin–orbit coupling": ["0.40: filled", "0.48: filled", "0.55: filled", "0.96: empty"]}, "charge_correction_eV": 0.84, "nearest_atoms": ["Ge 0.00 0.00 1.98", "W -0.08 -1.79 -0.06", "W -1.59 0.80 -0.05", "W 1.52 0.86 -0.05", "S 1.47 -2.66 1.55", "S -1.56 2.58 1.55", "S 1.51 2.62 1.55", "S -1.59 -2.68 1.55", "S 3.04 -0.02 1.55", "S -3.12 -0.06 1.55", "S -0.04 -0.03 -1.63"], "next_states_found": [{"higher_by_eV": {"HSE06": 0.23}, "net_spin_μB": 1, "structure": "One Ge lies 0.14 Å outwards from a site of S, with 3 W at 2.51 Å."}]}, {"charge": -2, "method": "HSE06", "net_spin_μB": 0, "structure": "One Ge lies 0.35 Å outwards from a site of S, with 3 W at 2.63 Å.", "Bader_charges_e": ["Ge -0.01"], "one_electron_levels_in_the_gap_eV": {"HSE06": ["0.60: filled, 51% on Ge, 32% on W, 17% on S", "1.01 (×2): filled, 51% on W, 29% on S, 19% on Ge"], "r²SCAN+rVV10 with spin–orbit coupling": ["0.40 (×2): filled", "0.80 (×4): filled"]}, "charge_correction_eV": 3.36, "nearest_atoms": ["Ge 0.00 0.00 1.91", "W 1.54 0.89 -0.03", "W 0.00 -1.78 -0.03", "W -1.54 0.89 -0.03", "S 3.07 0.00 1.56", "S 1.54 2.66 1.56", "S -1.53 -2.66 1.56", "S -1.54 2.66 1.56", "S 1.53 -2.66 1.56", "S -3.07 0.00 1.56", "S 0.00 0.00 -1.59"]}], "lowest_neutral_shapes_of_the_search": [{"method": "r²SCAN+rVV10, roughly, in the small cell", "above_the_lowest_eV": 0.0, "net_spin_μB": 2, "structure": "One Ge lies 0.53 Å outwards from a site of S, with 3 W at 2.77 Å."}, {"method": "r²SCAN+rVV10, roughly, in the small cell", "above_the_lowest_eV": 1.0, "net_spin_μB": 0, "structure": "One Ge lies on a site of S, with 3 W at 2.43 Å."}], "run_times": ["r²SCAN+rVV10 single point in our DFT code (48 atoms): 15 s on 4 vCPUs (AMD EPYC).", "r²SCAN+rVV10 rough relaxations of the search, up to eight in turn, in our DFT code, 15 runs (48 atoms): 35 to 959 s each on 4 vCPUs (AMD EPYC 9755).", "relaxations with a learned potential, and not DFT (48 atoms): 5 s on one shared H100.", "r²SCAN+rVV10 single point in our DFT code, 7 runs (108 atoms): 39 to 153 s each on 16 vCPUs (AMD EPYC 9755, Intel Xeon, Intel Xeon 6975P-C).", "r²SCAN+rVV10 relaxation in our DFT code, 9 runs (108 atoms): 65 to 318 s each on 16 vCPUs (AMD EPYC 9755, Intel Xeon 6975P-C).", "HSE06 single point in our DFT code (108 atoms): 9 s on one H200.", "HSE06 relaxation in our DFT code, 13 runs (108 atoms): 12 to 23 s each on one H100.", "HSE06 search for a lower electronic state in our DFT code, 6 runs (108 atoms): 27 to 37 s each on one H100.", "r²SCAN+rVV10 search for a lower electronic state in our DFT code, 7 runs (108 atoms): 288 to 1,040 s each on 16 vCPUs (AMD EPYC 9755).", "screened hybrid single point in our DFT code (108 atoms): 482 s on 16 vCPUs (AMD EPYC).", "screened hybrid single point with a search for a lower electronic state in our DFT code, 5 runs (108 atoms): 30 to 78 s each on one H100.", "rev-vdW-DF2 single point in our DFT code (108 atoms): 51 s on 16 vCPUs (AMD EPYC 9755).", "rev-vdW-DF2 relaxation with a search for a lower electronic state in our DFT code, 5 runs (108 atoms): 58 to 333 s each on 16 vCPUs (AMD EPYC 9755, Intel Xeon 6975P-C).", "r²SCAN+rVV10 spin–orbit single point in our DFT code (108 atoms): 10 s on one H100.", "r²SCAN+rVV10 spin–orbit single point with a search for a lower electronic state in our DFT code, 5 runs (108 atoms): 17 to 41 s each on one H100."]}